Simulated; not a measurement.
{"kind": "a ferroelectric domain wall's energy and its barrier to moving", "material": "AlP", "phase": "wurtzite (P6₃mc), whose non-polar parent has flat hexagonal layers. That phase is assumed, and needn't be the stable one, nor switch in practice", "condition": "a bulk crystal strained across its polar axis, by −3% in both directions, with c relaxed, as in a film", "wall": "180° wall on (11-20), the armchair inversion boundary", "method": "Plane-wave PAW DFT at 0 K, with no applied field and no zero-point energy, in our DFT code, whose builds are named with the runs below. The main method is r²SCAN+rVV10, on whose forces the structures were relaxed. The periodic cell has 60 sites and two walls, and is 28 Å long. Its first two vectors are the single domain's, and its third was free, under that domain's own stress, so that the energies are enthalpies. The two domains were joined at a plane and relaxed, from 3 starts. The learned potential PET-MAD then relaxed 15 shaken or shifted copies of one wall, and found no other low form that passed our tests. The step is a climbing elastic band of 7 images, on which one wall moves by 1.87 Å to its next like place, everywhere at once. PET-MAD relaxed 4 starting paths, and DFT 2 of them, with steps that the potential proposed. All that was done again in r²SCAN and PBEsol, each from its own relaxed crystal. The values in LDA and HSE06 are single points on the main method's structures, stretched to each one's own lattice, which tend to agree better than separate relaxations would. Our DFT code's energies are on a 3×3×1 k-mesh through Γ, where the relaxations had it shifted, at a cutoff of 300 eV. Its search for lower electronic states was on for each of those points, which were closed shells, without spin. A real wall moves far more easily, by small nuclei and with the help of heat.", "numerical_checks": "In a few early wurtzites and PbTiO₃, VASP's wall energies and barriers on the same structures lay within 3% of these. In 19 walls a search three times as wide changed no energy by over 0.1%, and lowered no barrier by over 3.4 mJ/m² (7%). In short cells of 17 wurtzites and PbTiO₃ the RPA's wall energies lay 3 to 14% over r²SCAN's, and its barriers within 9%. In AgI, CuI and CuBr its energies were 25 to 290% higher, and its barriers up to 41%. In nine fluorites its energies lay within 3%, but for the Pbca wall's, which were about 10 mJ/m² (35 to 71%) lower, and its barriers were up to 54% higher. In longer cells GaN's values moved by under 1%, and the energy and barrier of PbTiO₃'s 90° wall by 1.5 and 11%.", "series": ["The 180° wall on (11-20), the armchair inversion boundary, in bulk AlP that is strained across its polar axis, changing the biaxial strain"], "lab_check": "No measured barrier or binding energy was found, nor any directly measured wall energy, so those are unchecked. The main method met five of six marks on walls' structure and gap, which were set beforehand. At GaN's (10-10) wall one domain's Ga layers lie 7.5 pm along c from the other's N layers, against a measured 8 ± 1 (7% less), and the wall expands by 4.7 pm, against 0 ± 4, which is the miss (1.7% of the planes' spacing; Labat et al., doi:10.1021/acsnano.5b03857). That plane is lower than (11-20), as is seen. The gap there is unchanged within 0.4%, where luminescence suggests a fall of 0.55% (arXiv:1607.04036). That met its mark only barely, so small changes of a gap shouldn't be trusted. In GaN with 31% Sc, the steps between facing columns are 2% larger for the metals, and 15% smaller for N, than those imaged in a film that its authors modelled at that share (arXiv:2312.08645).", "wall_energy_mJ_per_m2": {"r²SCAN+rVV10": 306.1, "r²SCAN": 289.9, "PBEsol": 283.3, "LDA": 298.7, "HSE06": 289.2}, "barrier_to_one_step_mJ_per_m2": {"r²SCAN+rVV10": 294.3, "r²SCAN": 295.3, "PBEsol": 273.5, "LDA": 282.0, "HSE06": 295.7}, "agreement": "The methods agree on the sign of the wall's energy, and span 7% of the largest value. The methods agree on the sign of the barrier, and span 8% of the largest value.", "frame": "The wall lies in the xy plane, with the domain A above it and B below, and a step moves it upwards, so that B grows. From the non-polar parent, A's cations are shifted against its anions towards +x, and B's towards −x, and at a 90° wall both towards +z as well. A row is a line of atoms along x.", "in_r²SCAN+rVV10": {"single_domain": {"lattice_Å": {"a": 3.743, "c": 6.441}, "tensile_stress_GPa": {"a": -6.7, "c": 0.0}, "change_of_polarisation_as_the_wall_passes_by_Berry_phases_µC_per_cm2": 198.1}, "expansion_across_the_wall_pm": 7, "offset_of_A's_cation_lattice_from_B's_along_x_and_y_pm": [110, 0], "rows_across_the_wall": {"columns": "element, height above the wall (Å), shift along x (Å) from the middle of its three anions in the basal plane and the two along c", "rows": ["Al -6.6 -0.855", "Al -6.6 -0.854", "Al -4.7 -0.858", "Al -4.7 -0.858", "Al -2.8 -0.863", "Al -2.8 -0.863", "Al -0.9 -0.742", "Al -0.9 -0.742", "Al 0.9 0.742", "Al 0.9 0.742", "Al 2.8 0.863", "Al 2.8 0.863", "Al 4.7 0.858", "Al 4.7 0.858", "Al 6.6 0.855", "Al 6.6 0.855"]}, "bonds_and_charges": {"about": "An ion's neighbours are the counter-ions within 1.27 times the mean of its three shortest bonds.", "in_a_domain": {"Al": {"ions_by_number_of_neighbours": {"4": 2}, "shortest_mean_longest_bond_Å": [2.324, 2.335, 2.366], "least_and_most_Bader_charge": [2.24, 2.24]}, "P": {"least_and_most_Bader_charge": [-2.24, -2.24]}}, "within_2.9_Å_of_the_wall": {"Al": {"ions_by_number_of_neighbours": {"4": 8}, "shortest_mean_longest_bond_Å": [2.298, 2.325, 2.362], "least_and_most_Bader_charge": [2.24, 2.24]}, "P": {"least_and_most_Bader_charge": [-2.24, -2.24]}}, "the_same_at_the_top_of_the_step": {"Al": {"ions_by_number_of_neighbours": {"3": 1, "4": 5}, "shortest_mean_longest_bond_Å": [2.269, 2.316, 2.397], "least_and_most_Bader_charge": [2.17, 2.25]}, "P": {"least_and_most_Bader_charge": [-2.27, -2.14]}}}, "step": {"wall's_area_in_the_cell_Å2": 41.8, "images'_energies_meV": [0, 93, 520, 762, 363, 762, 518, 91, 0], "share_of_the_step's_dipole_by_formal_charges": [0.0, 0.03, 0.15, 0.27, 0.5, 0.73, 0.85, 0.97, 1.0], "furthest_move": "Al, by 1.11 Å", "order": "The cell's 2 moving rows go one after another."}}, "in_r²SCAN": {"lattice_Å": {"a": 3.75, "c": 6.448}, "tensile_stress_GPa": {"a": -6.7, "c": 0.0}, "change_of_polarisation_as_the_wall_passes_by_Berry_phases_µC_per_cm2": 197.1}, "in_PBEsol": {"lattice_Å": {"a": 3.745, "c": 6.444}, "tensile_stress_GPa": {"a": -6.1, "c": 0.0}, "change_of_polarisation_as_the_wall_passes_by_Berry_phases_µC_per_cm2": 197.8}, "band_edges": {"about": "On the k-mesh, with the potentials lined up in the middles of the domains.", "r²SCAN+rVV10": {"gap_of_a_single_domain_eV": 2.05, "gap_of_the_cell_with_walls_eV": 2.125, "shifts_of_its_valence_and_conduction_edges_eV": [-0.04, 0.04]}, "HSE06": {"gap_of_a_single_domain_eV": 2.518, "gap_of_the_cell_with_walls_eV": 2.593, "shifts_of_its_valence_and_conduction_edges_eV": [-0.04, 0.04]}}, "structure_in_r²SCAN+rVV10": {"about": "The atoms within 5.5 Å of the plane where the domains were joined, in Å.", "cell": [[6.441, 0.0, 0.0], [0.0, 6.484, 0.0], [0.0, 3.239, 28.219]], "atoms": ["Al -0.642 2.059 -4.712", "Al 2.578 4.210 -4.712", "P 0.213 4.219 -4.710", "P 3.434 2.050 -4.710", "Al -0.642 5.314 -2.845", "Al 2.578 0.954 -2.845", "P 0.226 0.976 -2.846", "P 3.447 5.292 -2.846", "Al -0.649 2.083 -1.012", "Al 2.572 4.185 -1.012", "P 0.210 4.215 -1.002", "P 3.431 2.054 -1.002", "Al 0.469 5.324 1.021", "Al 3.689 0.944 1.021", "P -0.390 0.973 1.010", "P 2.830 5.295 1.010", "Al 0.462 2.072 2.854", "Al 3.683 4.196 2.854", "P -0.406 4.217 2.854", "P 2.814 2.050 2.855", "Al 0.463 5.300 4.720", "Al 3.683 0.968 4.720", "P -0.393 0.977 4.718", "P 2.827 5.291 4.718"]}, "run_times": ["r²SCAN+rVV10 relaxation of the unit cell in our DFT code, with starts or steps proposed by the learned potential PET-MAD, and its Berry phases, 2 runs (4 atoms): 18 to 37 s each on 8 vCPUs (AMD EPYC, Intel Xeon).", "r²SCAN+rVV10 relaxations and elastic bands of a clean wall in our DFT code, with starts or steps proposed by the learned potential PET-MAD (60 atoms): 763 s on 16 vCPUs (AMD EPYC).", "r²SCAN+rVV10 single points in our DFT code, with a search for lower electronic states (60 atoms): 27 s on 16 vCPUs (AMD EPYC).", "LDA relaxation of the unit cell in our DFT code, with starts or steps proposed by the learned potential PET-MAD, and its Berry phases, 2 runs (4 atoms): 44 to 48 s each on 8 vCPUs (Intel Xeon).", "LDA single points in our DFT code, with a search for lower electronic states (60 atoms): 12 s on 16 vCPUs (AMD EPYC).", "HSE06 relaxation of the unit cell in our DFT code, with starts or steps proposed by the learned potential PET-MAD, 2 runs (4 atoms): 43 to 69 s each on 8 vCPUs (Intel Xeon).", "HSE06 single points in our DFT code, with a search for lower electronic states (60 atoms): 16 s on one H100.", "r²SCAN relaxation of the unit cell in our DFT code, with starts or steps proposed by the learned potential PET-MAD, and its Berry phases, 2 runs (4 atoms): 14 to 16 s each on 8 vCPUs (AMD EPYC).", "r²SCAN relaxations and elastic bands of a clean wall in our DFT code, with starts or steps proposed by the learned potential PET-MAD (60 atoms): 690 s on 16 vCPUs (Intel Xeon).", "r²SCAN single points in our DFT code, with a search for lower electronic states (60 atoms): 26 s on 16 vCPUs (AMD EPYC).", "PBEsol relaxation of the unit cell in our DFT code, with starts or steps proposed by the learned potential PET-MAD, and its Berry phases, 2 runs (4 atoms): 18 to 37 s each on 8 vCPUs (AMD EPYC, Intel Xeon).", "PBEsol relaxations and elastic bands of a clean wall in our DFT code, with starts or steps proposed by the learned potential PET-MAD (60 atoms): 3,387 s on 16 vCPUs (Intel Xeon).", "PBEsol single points in our DFT code, with a search for lower electronic states (60 atoms): 33 s on 16 vCPUs (Intel Xeon)."]}